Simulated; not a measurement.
{"formula": "Cu3TaS4", "space_group": "P-43m", "property": "surface energy and band edges", "of": {"face": "(1 1 1)", "terminations": ["Ta, with 3 S at 0.77 Å beneath it as cut", "3 Cu, with S at 0.72 Å beneath it as cut"]}, "method": {"name": "r²SCAN on a slab, with HSE06 for the band edges that are marked so", "program": "dft", "known_error": "We haven't tested such a face's values against measurement."}, "notes": ["The surface stress is rough: in our test on one face of a metal, it went from 0.8 to 1.9 N/m with the mesh and the thickness.", "The slab's two sides differ, so its energy and stress are their means, and any pair of numbers is in the order of the terminations.", "The slab is bare and stoichiometric. A learned potential (PET-OMat) chose its cut and starting positions, from which r²SCAN relaxed it, with its middle held. A reconstruction may have been missed.", "The values leave out spin–orbit coupling.", "The remaining notes are on the crystal's structure and ground state.", "r²SCAN puts Cu's and Ag's filled d levels too high, so such a compound's gap is typically 0.6 to 1.1 eV too narrow, and can close."], "caution": "Some of these results are doubtful; see the notes after them.", "structure": {"cell": {"a": 5.493}, "sites": [["Cu", "3c", 0, 0.5, 0.5], ["Ta", "1b", 0.5, 0.5, 0.5], ["S", "4e", 0.2576, 0.2576, 0.2576]], "relaxed_in": "r²SCAN", "starting_structure": "a calculated one from the Materials Project", "slab": {"atoms": 48, "thickness_A": 19.0, "surface_cell": {"a": 7.77, "b": 7.77, "gamma": 60.0}}}, "values": {"mean_surface_energy_J_per_m2": 0.74, "ionisation_energy_eV": null, "electron_affinity_eV": null, "mean_tensile_surface_stress_averaged_over_directions_N_per_m": 0.4, "outer_atoms_move_out_from_slab_middle_A": [{"Ta": 0.04}, {"Cu": -0.37}]}, "ground_state": {"method": "r²SCAN", "program": "dft", "energy_above_hull_meV_per_atom": 0, "magnetic_order": "none"}, "notes_on_the_results": {"notes": ["Once relaxed, the slab seems to have an electric field inside, which tilts its levels from one face to the other. So its levels are unreliable, and aren't given as values.", "The slab has next to no gap, because its faces have states of their own or charge passes between them. Moments or a larger reconstruction could open a gap and lower the energy.", "The cut breaks 5.7 Cu–S (2.36 Å) and 1.9 Ta–S (2.31 Å) bonds per nm², besides 5.7 Cu–Ta (2.75 Å) contacts, for the two new faces together."]}, "run_times": {"this_property": ["The learned potential PET-OMat, first guess at the structure, which DFT may not use (8 atoms): 12 s on 4 vCPUs (AMD EPYC).", "The learned potential PET-OMat, screening and relaxations of candidate slabs, 3 runs (at most 128 atoms): from 41 s (1 face) to 3.5 min (8 faces) on 16 vCPUs, summing to 5.6 min.", "r²SCAN relaxation in a fixed cell, 7 runs (cell with vacuum): from 16 s (24 atoms, 9 k-points, 4 steps) to 53 s (48 atoms, 25 k-points, 4 steps) on 16 vCPUs (AMD EPYC), summing to 3.2 min.", "r²SCAN single point, 10 runs: from 8 s (8 atoms, 72 k-points) to 62 s (48 atoms, 9 k-points, cell with vacuum) on 4 vCPUs (AMD EPYC), summing to 4.6 min.", "r²SCAN single point, 5 runs (cell with vacuum): from 15 s (40 atoms, 12 k-points) to 39 s (32 atoms, 49 k-points) on 16 vCPUs (AMD EPYC), summing to 2.3 min.", "r²SCAN single point with band energies, 3 runs (cell with vacuum): from 46 s (48 atoms, 49 k-points, bands at 7 k-points) to 69 s (40 atoms, 12 k-points, bands at 29 k-points) on 16 vCPUs (AMD EPYC), summing to 3.0 min.", "r²SCAN single point with band energies (8 atoms, 54 k-points, bands at 1 k-point): 7 s on 4 vCPUs (AMD EPYC).", "HSE06 single point with band energies (8 atoms, 54 k-points, bands at 4 k-points): 13 s on 16 vCPUs (AMD EPYC).", "HSE06 single point, 3 runs (cell with vacuum): from 34 s (24 atoms, 6 k-points) to 97 s (32 atoms, 9 k-points) on 16 vCPUs (AMD EPYC), summing to 3.6 min.", "Together these used 5.1 vCPU-hours.", "These runs were for 3 cuts of its faces together."]}}